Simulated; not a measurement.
{"material": "amorphous Zn₄₄In₃₅Si₂₁ oxide", "family": "amorphous oxide semiconductors", "design": {"base": "Zn", "second": "Si", "second_percent": 21, "third": "In", "third_percent": 35, "fourth": null, "fourth_percent": 0}, "nominal_atomic_percent": {"In": 14.68, "O": 58.07, "Si": 8.81, "Zn": 18.45}, "method": "One cell of this glass, which learned potentials quenched from the melt and DFT then relaxed. One cell's values scatter about the glass's. Springs kept the hot anions from pairing. So fast a quench leaves more disorder than a real glass has, and the composition may really crystallise or unmix. VASP then calculated the cells in r²SCAN+rVV10 at one k-point, without spin. A cell counts as relaxed if no force is over 0.15 eV/Å. A learned potential proposes how the ions follow a strain or a field, and directions in which it slides are pinned. That can leave one cell's modulus a fifth too high. The moduli are Voigt's averages, an upper bound. Neighbours are counted within 1.32 times the cation's usual distance to its three nearest anions, and their means are over the cations. The mean bond length averages each kind of bond's median. The formation energy is from the elements' crystals and molecules, whose runs had their own cutoff and k-meshes, with no correction. The electrons' responses are plain r²SCAN's. ε∞ is from our DFT code, by perturbation theory on a 3×3×3 mesh, with the cells as VASP had relaxed them. The ions' part of κ is VASP's, with Born charges from a finite field at one k-point. The spectrum is VASP's, of independent electrons on a 3×3×3 mesh, with the empty bands raised by HSE06's shift. Tauc's line is fitted where α is 30,000 to 200,000 per cm, and no gap is given where it ends well below the cells' lowest transitions. The index is at 633 nm, from our DFT code's ε∞, with that spectrum's dispersion.", "check_against_measurements": {"summary": "Against measurements on dense films and bulk glasses of oxides and oxynitrides, this method's mean error, and its root-mean-square error in a change, were: density 1% low and 5% (45 cases); Young's modulus 18% low and 21% (29 cases); index 1% high and 3% (34 cases); dielectric constant κ 3% low and 37% (76 cases); Tauc gap 13% low and 23% (31 cases, and 1 with no value). Over amorphous materials of all sorts, they were 1% high and 2% for 50 bond lengths, and 1% high and 13% for 53 coordination numbers. No formation energy or thermal conductivity was compared. Those cases had ε∞ from VASP's finite field at one k-point, so the index and κ with our DFT code's ε∞ haven't been compared with measurements.", "properties": {"density": {"bar": "met", "least_change_taken_as_resolved": "12%"}, "Young's modulus": {"bar": "missed, with an error in a change of 21% (23% among films), against a bar of 11% and 64% for predicting no change", "least_change_taken_as_resolved": "26%"}, "refractive index": {"bar": "missed, with an error in a change of 4.1% among films, against a bar of 3.5% and 19% for predicting no change", "least_change_taken_as_resolved": "7%"}, "dielectric constant κ": {"bar": "missed, with an error in a change of 37% (45% among films), against a bar of 15% and 90% for predicting no change", "least_change_taken_as_resolved": "57%"}, "mean bond length": {"bar": "missed, with an error in a change of 2.7% among films, against a bar of 2% and 22% for predicting no change", "least_change_taken_as_resolved": "4%"}, "mean coordination number": {"bar": "missed, with an error in a change of 13% (15% among films), against a bar of 10% and 69% for predicting no change", "least_change_taken_as_resolved": "17%"}}}, "atoms_in_the_cell": {"In": 14, "O": 57, "Si": 9, "Zn": 18}, "density_g_per_cm3": 5.31, "youngs_modulus_gpa": 91.575, "mean_coordination": 4.707, "mean_bond_length_angstrom": 1.996, "formation_energy_ev_per_atom": -2.01, "static_dielectric_constant": 11.483, "refractive_index": 1.95, "bulk_modulus_gpa": 82.246, "shear_modulus_gpa": 34.835, "electronic_dielectric_constant": 3.664, "hse06_gap_between_levels_at_gamma_ev": 2.867, "failures": [], "structure_from_the_learned_potential": {"cubic_cell_side_angstrom": 10.769, "positions_angstrom": {"In": [[4.369, 7.722, 9.897], [3.101, 1.963, 0.631], [10.378, 4.605, 9.075], [2.576, 3.234, 8.464], [10.729, 5.857, 2.437], [5.279, 0.926, 8.44], [1.251, 10.765, 8.317], [3.926, 7.676, 3.446], [0.339, 7.409, 5.576], [3.946, 0.425, 5.519], [4.851, 3.517, 6.178], [8.27, 3.757, 1.283], [9.299, 3.851, 4.368], [5.207, 5.155, 1.582]], "O": [[10.101, 8.122, 10.153], [6.893, 5.086, 7.663], [8.893, 0.389, 5.787], [8.365, 8.629, 8.141], [3.77, 4.813, 7.508], [7.244, 0.22, 8.895], [4.24, 6.814, 5.658], [9.11, 6.214, 8.656], [5.562, 1.306, 4.589], [3.766, 3.175, 2.362], [6.384, 2.567, 7.417], [5.959, 6.704, 2.862], [4.765, 9.374, 4.319], [2.203, 3.845, 10.681], [1.523, 6.331, 1.193], [2.128, 1.476, 9.448], [1.796, 8.515, 4.327], [4.844, 2.019, 10.183], [9.514, 2.507, 2.697], [8.525, 3.376, 8.887], [9.605, 7.574, 1.993], [1.295, 4.048, 2.789], [7.831, 8.705, 0.635], [5.738, 10.76, 1.7], [10.701, 5.601, 4.599], [3.52, 5.648, 2.955], [1.174, 1.474, 1.535], [1.599, 10.248, 6.336], [4.848, 10.155, 7.084], [6.05, 4.215, 4.69], [2.983, 3.805, 4.859], [0.221, 2.692, 5.078], [10.169, 10.084, 1.082], [2.418, 0.473, 4.102], [1.435, 5.851, 9.402], [7.097, 5.508, 0.566], [6.872, 7.594, 5.632], [6.274, 3.287, 1.769], [0.016, 10.569, 4.06], [3.174, 10.704, 1.179], [1.776, 6.113, 6.426], [8.687, 5.157, 2.847], [10.084, 4.416, 0.376], [3.363, 7.447, 8.073], [3.746, 1.974, 7.11], [0.112, 7.988, 7.665], [8.217, 10.32, 3.393], [0.682, 3.575, 7.637], [6.243, 7.433, 9.111], [3.859, 5.842, 10.738], [8.679, 3.475, 6.313], [8.184, 1.688, 0.517], [4.257, 8.344, 1.386], [10.061, 0.785, 8.224], [4.977, 9.743, 10.147], [9.507, 8.601, 5.148], [1.793, 9.411, 9.771]], "Si": [[9.621, 7.76, 8.65], [7.607, 3.624, 7.531], [9.276, 10.088, 4.622], [1.463, 10.079, 4.715], [4.552, 9.903, 0.983], [3.31, 6.295, 6.901], [2.225, 5.495, 0.031], [9.44, 8.66, 0.792], [2.847, 4.186, 3.285]], "Zn": [[6.255, 6.082, 4.705], [6.26, 10.483, 3.599], [6.25, 1.596, 0.648], [1.293, 10.376, 0.667], [7.676, 6.941, 1.988], [0.851, 1.768, 3.489], [9.062, 0.704, 1.999], [7.155, 7.085, 7.368], [8.431, 10.426, 7.431], [5.564, 2.746, 3.432], [0.407, 3.112, 1.16], [1.208, 4.305, 5.728], [7.184, 5.736, 9.507], [1.579, 7.726, 8.938], [10.102, 1.97, 6.634], [5.306, 8.595, 6.086], [8.722, 1.457, 9.487], [6.982, 9.221, 9.754]]}}, "structure_relaxed_by_dft": {"cubic_cell_side_angstrom": 10.729, "positions_angstrom": {"In": [[4.344, 7.724, 9.852], [3.081, 1.951, 0.637], [10.33, 4.592, 9.042], [2.579, 3.21, 8.441], [10.678, 5.829, 2.432], [5.241, 0.896, 8.418], [1.273, 10.691, 8.273], [3.911, 7.644, 3.425], [0.351, 7.383, 5.552], [3.901, 0.391, 5.506], [4.837, 3.449, 6.123], [8.229, 3.758, 1.286], [9.238, 3.838, 4.372], [5.19, 5.161, 1.569]], "O": [[10.065, 8.089, 10.117], [6.848, 5.069, 7.635], [8.841, 0.411, 5.756], [8.331, 8.617, 8.111], [3.776, 4.769, 7.469], [7.219, 0.237, 8.873], [4.248, 6.771, 5.62], [9.079, 6.199, 8.592], [5.516, 1.328, 4.612], [3.74, 3.13, 2.359], [6.346, 2.543, 7.407], [5.925, 6.693, 2.865], [4.739, 9.349, 4.304], [2.189, 3.829, 10.656], [1.518, 6.319, 1.201], [2.099, 1.454, 9.425], [1.788, 8.475, 4.261], [4.803, 2.036, 10.125], [9.451, 2.507, 2.708], [8.479, 3.371, 8.884], [9.589, 7.561, 2.005], [1.276, 4.023, 2.779], [7.796, 8.676, 0.651], [5.731, 0.02, 1.703], [10.644, 5.58, 4.593], [3.503, 5.613, 2.937], [1.148, 1.465, 1.523], [1.623, 10.198, 6.28], [4.817, 10.086, 7.074], [6.062, 4.176, 4.661], [2.973, 3.778, 4.849], [0.212, 2.679, 5.066], [10.132, 10.061, 1.062], [2.406, 0.484, 4.051], [1.427, 5.819, 9.364], [7.083, 5.512, 0.574], [6.881, 7.567, 5.599], [6.232, 3.285, 1.729], [0.0, 10.533, 4.027], [3.165, 10.663, 1.201], [1.78, 6.09, 6.396], [8.636, 5.153, 2.849], [10.042, 4.428, 0.386], [3.369, 7.41, 8.032], [3.704, 1.932, 7.086], [0.126, 7.997, 7.632], [8.17, 10.274, 3.375], [0.678, 3.549, 7.621], [6.218, 7.409, 9.082], [3.848, 5.831, 10.692], [8.653, 3.458, 6.32], [8.164, 1.698, 0.517], [4.269, 8.315, 1.368], [10.044, 0.754, 8.199], [4.966, 9.749, 10.106], [9.478, 8.575, 5.15], [1.857, 9.354, 9.733]], "Si": [[9.589, 7.744, 8.608], [7.564, 3.606, 7.521], [9.23, 10.056, 4.605], [1.454, 10.04, 4.652], [4.552, 9.882, 0.986], [3.322, 6.253, 6.868], [2.218, 5.479, 0.037], [9.408, 8.632, 0.797], [2.83, 4.155, 3.273]], "Zn": [[6.248, 6.042, 4.698], [6.235, 10.46, 3.606], [6.231, 1.601, 0.601], [1.295, 10.329, 0.658], [7.649, 6.939, 2.008], [0.834, 1.781, 3.468], [9.033, 0.709, 1.994], [7.136, 7.064, 7.343], [8.393, 10.404, 7.401], [5.538, 2.716, 3.387], [0.393, 3.096, 1.129], [1.197, 4.284, 5.715], [7.127, 5.697, 9.476], [1.579, 7.678, 8.902], [10.093, 1.974, 6.639], [5.309, 8.554, 6.059], [8.72, 1.442, 9.462], [6.968, 9.197, 9.727]]}}, "run_times": ["r²SCAN response to a field in our DFT code, 4 runs (98 to 102 atoms): 25 to 27 s each on one H100."]}